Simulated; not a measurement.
{"formula": "CeMnGe", "space_group": "P4/nmm", "property": "magnetocrystalline anisotropy and orbital moments", "method": {"name": "r²SCAN with spin–orbit coupling, by second variation with a local stand-in for r²SCAN's exchange–correlation kernel in the spins' response", "program": "dft", "known_error": "Our tests hardly cover such a crystal, and so don't give its error."}, "notes": ["These values belong to the calculated collinear order, which may well not be the real one, and another order would have others.", "None of the figures below is given as a value, since its Ce has a 4f moment, which semilocal functionals spread into a band, so that in our tests on CeRh₃B₂ and CePd₂Al₃, of three such metals, PBE's easy direction was wrong.", "The finest k-mesh has 1,344 points, with 147 empty bands and a smearing of 0.1 eV.", "In the calculated order, Mn spins are opposed in all of the Mn–Mn pairs at 2.97 Å and in none at 4.21 Å. In the calculated order, Ce spins are parallel out to 4.21 Å, and opposed in all of the Ce–Ce pairs at 5.86 Å and in none at 5.95 Å. The real crystal's pattern can be another.", "The remaining notes are on the crystal's structure and ground state.", "r²SCAN leaves the 4f electron of trivalent Ce at the Fermi level, which can make an insulator a metal. A partly filled 4f shell has several states in r²SCAN, and a calculation can end in one that is up to 0.1 eV per atom above the lowest.", "r²SCAN can give a metal moments that are too large, or that the real one lacks, and can choose the wrong order.", "r²SCAN's large moments on Mn made several metals' volumes over 5% too large in our tests."], "caution": "The crystal's structure or ground state is in some doubt; see the notes after the results.", "values": {"anisotropy_constant_MJ_per_m3": null}, "structure": {"origin_choice": 2, "cell": {"a": 4.205, "c": 7.432}, "sites": [["Ce", "2c", 0.25, 0.25, 0.3401], ["Mn", "2a", 0.75, 0.25, 0], ["Ge", "2c", 0.25, 0.25, 0.7895]], "relaxed_in": "r²SCAN", "starting_structure": "a calculated one from the Materials Project"}, "measured": ["The measured direction of the moments is about 35° from c, at 2 K, by neutron diffraction, on a powder (Welter et al., Journal of Alloys and Compounds, 1995).", "A measured direction is that of the real order, which may not be the calculated one, and can change with temperature."], "ground_state": {"method": "r²SCAN", "program": "dft", "energy_above_hull_meV_per_atom": 0, "magnetic_order": "antiferromagnetic"}, "notes_on_the_results": {"notes": ["Spin–orbit coupling is added to the collinear state by second variation. In r²SCAN the spin moments within atomic spheres are Ce ±1.21, Mn ±3.80 μB. The magnetic atoms are taken to be those of Ce and Mn.", "The easiest direction comes out as a. Spins along c cost 0.064 meV per magnetic atom more, and along b, the hardest, 0.204. The barrier between the first two is K = 0.314 MJ/m³, to within about 0.005 from the k-points and their smearing. The order has less symmetry than the crystal, and these directions are for one of its domains.", "Orbital moments within atomic spheres, in second variation, with the spins along a and then along c, and positive where parallel to the atom's spin: Ce −0.223 and −0.210 μB.", "The remaining notes are on the crystal's structure and ground state.", "In its magnetic order, a distortion strains the crystal by up to 0.7% and shifts atoms by up to 0.03 Å, which is averaged out in the structure that is given."]}, "run_times": {"this_property": ["r²SCAN single point with force-theorem magnetic anisotropy, 2 runs (12 atoms, 168 k-points, spin-polarised): 65 s and 3.3 min (1,344-point k-mesh for the non-self-consistent bands) on 16 vCPUs (AMD EPYC).", "pymatgen, Ewald sums of magnetic dipoles: 1 s on 4 vCPUs (AMD EPYC).", "Together these used 70 vCPU-minutes."]}}